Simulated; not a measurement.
{"title": "Further dissociation, on bare Mo(110): first TiCl₄ dissociates at its bond to Cl; and in this step the fragment gives Cl to the face", "sort": "further dissociation", "process": "Steps of this sort occur in chemical vapour and atomic layer deposition. These molecules and this surface are one of many combinations that were calculated for comparison, and need not be a working process.", "equation": "TiCl₃* → TiCl₂* + Cl*", "notation": "A star marks what is bound to the surface.", "surface": "bare Mo(110), carrying the product of TiCl₄ → TiCl₃* + Cl*. Its Ti atom is bonded to three Mo of the face's own", "molecules": ["TiCl₄, titanium tetrachloride"], "series": [{"series": "on several surfaces: first TiCl₄ dissociates at its bond to Cl; and in this step the fragment gives Cl to the face", "what_changes": "the surface", "here": "bare Mo(110)"}, {"series": "on bare Mo(110): first TiL₄ dissociates at its bond to L; and in this step the fragment gives L to the face", "what_changes": "the ligand L", "here": "Cl"}, {"series": "on bare Mo(110): TiCl₄ loses one Cl after another, the first as it arrives from the gas", "what_changes": "the number of ligands already lost", "here": 1}], "method": {"slab": "The slab was cut from the bulk crystal, with 4 atomic layers. The lowest 2 are held at the bulk's places. The cell has r²SCAN+rVV10's own lattice constants. For this record DFT relaxed all but the 32 held atoms of the slab's 69 (Mo₆₄TiCl₄), in a periodic cell of 10.89 by 10.89 Å at 109° (1.12 nm²) that is 22.5 Å high.", "dft": "Plane-wave PAW DFT in our DFT code, with a cutoff of 510 eV (around which the plane waves fade out), a 3×3 mesh of k-points centred on Γ, Gaussian smearing of 0.2 eV and a dipole correction. Structures were converged on r²SCAN+rVV10's own forces, to 0.03 eV/Å unless a doubt says otherwise, by our optimiser, in which a learned potential only chooses the next point. Each energy is then a single point with a search for lower electronic states, magnetic ones included. The values in rev-vdW-DF2 and RPBE are such single points on r²SCAN+rVV10's structures, and not those methods' own minima or saddles. RPBE has no dispersion term, so can put a state that dispersion binds, as it does a large adsorbed molecule, far too high.", "search": "Paths were searched with the potential PET-MAD (PET-MAD-S 1.6, learned from r²SCAN without spin), with D3(BJ) added. From 9 choices of reacting atoms it relaxed 204 poses with the bonds half made, tried to climb from 32 of them to saddles, and drove the bonds from 20 other starts, and found 29 paths, repeats included. The choices were of these sorts: towards a Mo atom bonded to one Cl, ten Mo and one Ti; towards a Mo atom bonded to one Cl and ten Mo; towards a Mo atom bonded to ten Mo. A second learned potential made 151 further searches for saddles. 8 of the lowest paths were then tried in DFT. The record gives one that runs downhill from the gas if there is one, and otherwise the lowest, preferring those without side reactions. Each saddle has a negative curvature in DFT, and was followed down on both sides. A lower path, or another reaction altogether, may exist.", "zero_point_terms": "They are harmonic, from the vibrations of 7 atoms at and around the reacting bonds, with all the others held. Each is for r²SCAN+rVV10's own states, and needn't suit a method whose value is between others.", "warnings": "The optimiser's points go through the program's interface for dynamics, which can warn of a trajectory's energy whenever the search jumps to an unrelated structure. A real change of electronic state at a given structure shows against its single point, and is then listed as a doubt."}, "known_errors": ["This sort of step hasn't been checked against measurements. Where 17 of our saddles' energies from the gas were set against experiments, mostly for small molecules on silicon and metals, r²SCAN+rVV10 was off by 0.38 eV on average (70% of their mean size), and too low in 16. On the same structures the error was 0.30 eV (55%) in rev-vdW-DF2, 0.28 eV (51%) in RPBE.", "In 97 random steps of this kind, searched with one potential, a second search with twice the tries found a path more than 0.1 eV lower, or one with no barrier, in 16, where barriers averaged 0.9 eV. Three slower ones hadn't ended, and neither search can find a mechanism that wasn't among its routes.", "On our structures, mostly of non-metals, VASP's single points repeated 133 of r²SCAN+rVV10's barriers to 0.008 eV on average (1% of their mean size), and 159 reaction energies to 0.012 eV (1%). A finer k-mesh moved such values by under 0.01 eV on average (under 1%), and by 0.17 eV at most.", "Energies are electronic ones, extrapolated to no smearing, with no zero-point, thermal or entropy terms and no spin–orbit coupling. They hold for this slab and coverage, and the slab's size wasn't varied for this case."], "doubts": ["Some of these results are doubtful; see the notes after them."], "reacting_bonds": {"site_and_mechanism": "towards a Mo atom bonded to ten Mo", "bonds_to_break": ["Ti65–Cl68"], "pairs_that_the_search_drew_together": ["Cl68–Mo62"]}, "outcome": "One saddle was found on the path.", "values": [{"quantity": "barrier", "definition": "The energy of the saddle less that of the surface before the step.", "eV": {"r²SCAN+rVV10": 0.03, "rev-vdW-DF2": 0.03, "RPBE": 0.01}, "agreement": "The slab's 2 methods with dispersion span 0.00 eV.", "zero_point_term_to_add_eV": {"r²SCAN+rVV10": 0.0}}, {"quantity": "reverse barrier", "definition": "The energy of the saddle less that of the path's end.", "eV": {"r²SCAN+rVV10": 0.07, "rev-vdW-DF2": 0.07, "RPBE": 0.02}, "agreement": "The slab's 2 methods with dispersion span 0.00 eV.", "zero_point_term_to_add_eV": {"r²SCAN+rVV10": -0.01}}, {"quantity": "reaction energy", "definition": "The energy of the path's end less that of the surface before the step. It's negative where the step releases energy. The product is the minimum in which this path ends, and may not be the lowest.", "eV": {"r²SCAN+rVV10": -0.03, "rev-vdW-DF2": -0.05, "RPBE": -0.01}, "agreement": "The slab's 2 methods with dispersion agree on the sign, and span 0.02 eV.", "zero_point_term_to_add_eV": {"r²SCAN+rVV10": 0.01}}, {"quantity": "reaction energy to the lowest product found", "definition": "The same equation's energy, to the lowest product found, which DFT relaxed from a like state that this or another case had reached on the same face. This case's series take this value. In it Ti65 is bonded to Cl66, Cl69, Mo60, Mo55, Mo59 and Mo56; Cl68 is bonded to Mo50, Mo62 and Mo51.", "eV": {"r²SCAN+rVV10": -0.55, "rev-vdW-DF2": -0.59, "RPBE": -0.71}, "agreement": "The slab's 2 methods with dispersion agree on the sign, and span 0.04 eV, or 7% of r²SCAN+rVV10's value. RPBE, without dispersion, has the same sign as r²SCAN+rVV10."}], "rate_constants": {"about": "log₁₀ of rates in s⁻¹ over one saddle at one site, by harmonic transition-state theory. Each takes its method's energies, and r²SCAN+rVV10's quantum vibrations of the atoms that the zero-point terms cover, with those under 50 cm⁻¹ raised to that. The spread is that of the methods with dispersion. It isn't the whole error, since tunnelling, other paths, anharmonic motion and the other atoms' entropy are left out. None is given where a barrier is too low for the theory, or from a molecule that the method binds by under 3kT. They haven't been checked against measurements, and aren't rates of growth or etching.", "tables": [{"of": "From the surface before the step over the saddle.", "rates": [{"celsius": 100, "log10_per_second": {"r²SCAN+rVV10": 11.5, "rev-vdW-DF2": null, "RPBE": null}}, {"celsius": 200, "log10_per_second": {"r²SCAN+rVV10": 11.6, "rev-vdW-DF2": null, "RPBE": null}}, {"celsius": 300, "log10_per_second": {"r²SCAN+rVV10": 11.7, "rev-vdW-DF2": null, "RPBE": null}}, {"celsius": 400, "log10_per_second": {"r²SCAN+rVV10": 11.8, "rev-vdW-DF2": null, "RPBE": null}}]}, {"of": "Backwards from the path's end over the saddle.", "rates": [{"celsius": 100, "log10_per_second": {"r²SCAN+rVV10": 11.8, "rev-vdW-DF2": 11.7, "RPBE": null}, "spread_in_decades": 0.1}, {"celsius": 200, "log10_per_second": {"r²SCAN+rVV10": 12.0, "rev-vdW-DF2": 11.9, "RPBE": null}, "spread_in_decades": 0.1}, {"celsius": 300, "log10_per_second": {"r²SCAN+rVV10": 12.1, "rev-vdW-DF2": 12.0, "RPBE": null}, "spread_in_decades": 0.1}, {"celsius": 400, "log10_per_second": {"r²SCAN+rVV10": 12.2, "rev-vdW-DF2": 12.1, "RPBE": null}, "spread_in_decades": 0.1}]}]}, "states": {"about": "All of these are r²SCAN+rVV10's, unless a key names another method. An atom's number is its place in the cell, and a bonded neighbour is any atom within about 1.3 times the sum of the covalent radii, which at a saddle can be a mere contact. Energies count from the surface before the step, with any arriving gas far away. An imaginary wavenumber is from DFT's curvature along a direction that the optimiser's model gave, so its size is a lower limit. A d band's centre is taken from 10 eV below the Fermi level to 5 eV above. The dipole is the whole cell's, and is positive where its positive end is on top.", "in_order": [{"state": "the surface before the step", "is": "a minimum", "energy_eV": 0.0, "lengths_Å": {"Ti65–Cl68": 2.48, "Cl68–Mo62": 3.02}, "bonded_neighbours_Å": {"Mo62": "10 Mo at 2.63 to 3.13", "Ti65": "Cl66 2.32, Cl69 2.46, Cl68 2.48, Mo55 2.57, Mo51 2.59, Mo56 2.86", "Cl68": "Ti65 2.48, Mo50 2.61, Mo51 2.61"}, "bader_charges_e": {"Mo62": 0.01, "Ti65": 1.32, "Cl68": -0.7}, "work_function_eV": 4.23, "d_band_centres_from_the_fermi_level_eV": {"Mo62": -0.4, "Ti65": 0.56}, "dipole_e_Å": 0.37}, {"state": "the path's start", "is": "a minimum", "energy_eV": 0.0, "lengths_Å": {"Ti65–Cl68": 2.49, "Cl68–Mo62": 3.01}}, {"state": "the saddle", "is": "a saddle", "energy_eV": 0.03, "lengths_Å": {"Ti65–Cl68": 2.97, "Cl68–Mo62": 2.66}, "imaginary_wavenumber_per_cm": 47, "bonded_neighbours_Å": {"Mo62": "Cl68 2.66, 10 Mo at 2.66 to 3.15", "Ti65": "Cl66 2.34, Cl69 2.34, Mo51 2.58, Mo56 2.67, Mo55 2.79, Mo52 3.18", "Cl68": "Mo50 2.54, Mo51 2.57, Mo62 2.66"}, "bader_charges_e": {"Mo62": 0.08, "Ti65": 1.28, "Cl68": -0.69}, "work_function_eV": 4.22, "dipole_e_Å": 0.37, "other_bonds_since_the_reactants": "Mo54–Cl69 parted"}, {"state": "the path's end", "is": "a minimum", "energy_eV": -0.03, "lengths_Å": {"Ti65–Cl68": 3.47, "Cl68–Mo62": 2.55}, "bonded_neighbours_Å": {"Mo62": "Cl68 2.55, 10 Mo at 2.66 to 3.14", "Ti65": "Cl69 2.33, Cl66 2.42, Mo56 2.50, Mo51 2.70, Mo55 2.88, Mo52 3.05", "Cl68": "Mo50 2.50, Mo62 2.55, Mo51 2.58"}, "bader_charges_e": {"Mo62": 0.11, "Ti65": 1.23, "Cl68": -0.66}, "work_function_eV": 4.18, "dipole_e_Å": 0.4, "other_bonds_since_the_reactants": "Mo53–Cl66 formed, and Mo54–Cl69 parted"}]}, "structures": {"about": "Positions in Å of the reacting groups and the atoms that hold them, with the vacuum along +z. The slab is periodic in its plane, so two bonded atoms may be printed a cell apart. The minima and saddles are r²SCAN+rVV10's.", "the path's start": "Mo50 6.39 -2.64 12.61; Mo51 5.38 -0.03 12.60; Mo52 4.60 2.48 12.64; Mo55 8.19 0.06 12.60; Mo56 7.25 2.56 12.72; Mo62 3.60 -2.56 12.57; Ti65 6.78 0.56 14.69; Cl66 7.14 2.76 15.30; Cl68 5.40 -1.52 14.75; Cl69 8.78 -0.85 14.92", "the saddle": "Mo50 6.42 -2.64 12.61; Mo51 5.40 -0.01 12.60; Mo52 4.59 2.47 12.62; Mo55 8.18 0.04 12.69; Mo56 7.27 2.58 12.67; Mo62 3.62 -2.53 12.62; Ti65 6.51 1.02 14.70; Cl66 6.90 3.28 15.15; Cl68 5.18 -1.63 14.59; Cl69 8.34 -0.35 15.22", "the path's end": "Mo50 6.42 -2.65 12.62; Mo51 5.42 0.02 12.67; Mo52 4.58 2.44 12.62; Mo55 8.16 0.02 12.71; Mo56 7.31 2.61 12.61; Mo62 3.62 -2.53 12.62; Ti65 6.58 1.40 14.67; Cl66 6.78 3.80 14.92; Cl68 5.10 -1.74 14.54; Cl69 8.20 -0.16 15.29"}, "notes_on_the_results": {"doubts": ["The prepared surface is metastable. In r²SCAN+rVV10 the step before also gave a product 0.19 eV lower, in which a further proton or ligand had moved."]}, "run_times": ["search for the lowest product with the learned potential PET-MAD and D3(BJ), 2 runs (69 atoms): 150 to 179 s each on 16 vCPUs (AMD EPYC, Intel Xeon).", "first guesses at the step's saddles with the learned potential PET-MAD and D3(BJ), 2 runs (69 atoms): 105 to 156 s each on 16 vCPUs (AMD EPYC, Intel Xeon).", "relaxations with a learned potential, and not DFT, 2 runs (69 atoms): 13 to 48 s each on one shared H100.", "checks of the proposed structures with the learned potential PET-MAD and D3(BJ), 3 runs (69 atoms): 16 to 48 s each on 8 vCPUs (AMD EPYC, Intel Xeon).", "r²SCAN+rVV10 relaxation in our DFT code, with the learned potential PET-MAD choosing the steps, 10 runs (64 to 69 atoms): 86 to 887 s each on 16 vCPUs (AMD EPYC, Intel Xeon).", "r²SCAN+rVV10 single point in our DFT code, with a search for lower electronic states, 13 runs (64 to 69 atoms): 507 to 2,319 s each on 16 vCPUs (AMD EPYC, Intel Xeon).", "r²SCAN+rVV10 relaxation of a molecule in our DFT code, with the learned potential PET-MAD choosing the steps (5 atoms): 15 s on 8 vCPUs (AMD EPYC).", "r²SCAN+rVV10 single point of a molecule in our DFT code, with a search for lower electronic states (5 atoms): 28 s on 8 vCPUs (AMD EPYC).", "search for the step's paths with the learned potential PET-MAD and D3(BJ) (69 atoms): 870 s on 16 vCPUs (Intel Xeon).", "searches for saddles and their ends with a learned potential, and not DFT, 3 runs (69 atoms): 16 to 95 s each on one shared H100.", "turning groups about their bonds, with no energies: 2 s on 4 vCPUs (Intel Xeon).", "r²SCAN+rVV10 search for saddles and their ends in our DFT code, with the learned potential PET-MAD choosing the steps (69 atoms): 8,769 s on 16 vCPUs (Intel Xeon).", "rev-vdW-DF2 single point in our DFT code, with a search for lower electronic states, 2 runs (69 atoms): 237 to 689 s each on 16 vCPUs (AMD EPYC, Intel Xeon).", "RPBE single point in our DFT code, with a search for lower electronic states, 2 runs (69 atoms): 228 to 583 s each on 16 vCPUs (AMD EPYC, AMD EPYC 9755).", "rev-vdW-DF2 single points on 2 structures in our DFT code, with a search for lower electronic states (69 atoms): 1,196 s on 16 vCPUs (Intel Xeon).", "RPBE single points on 2 structures in our DFT code, with a search for lower electronic states (69 atoms): 725 s on 16 vCPUs (Intel Xeon 6975P-C).", "r²SCAN+rVV10 force constants by finite differences in our DFT code, 3 runs (69 atoms): 1,388 to 2,645 s each on 16 vCPUs (AMD EPYC, Intel Xeon)."]}